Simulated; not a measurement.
{"formula": "CsNiPaSe3", "space_group": "P2_1/m", "property": "plasma frequency and Fermi velocity", "method": {"name": "r²SCAN+rVV10", "program": "The DFT code and BoltzTraP2 26.3.1", "known_error": "In our tests on 28 metals, its plasma frequencies missed the measured ones by 13% in the median and were mostly too high, most of all in the magnets Fe and FeSn, at 1.7 and 2.6 times the measured."}, "notes": ["BoltzTraP2 interpolated the bands from 460 irreducible k-points. The sums over the Fermi surface are at 300 K, without spin–orbit coupling. The plasma frequency is Drude's, unscreened. All electrons are taken to have one mean free path λ, which isn't calculated. Correlations that make electrons heavier are left out.", "In reality an actinide's 5f bands are much changed by spin–orbit coupling and by correlation, which are left out, so these figures are only a rough guide wherever those bands reach the Fermi level.", "These are the figures of the magnetic order that is given, and can change much with that order.", "The remaining notes are on the crystal's structure and ground state.", "Few compounds of Pa have been made, so a missing competing phase is likelier than usual.", "A partly filled 5f shell has several states in r²SCAN, and a calculation can end in one that is up to 0.1 eV per atom above the lowest, with another gap and another ranking of the magnetic orders.", "r²SCAN puts the filled 5f levels of protactinium too high and the empty ones too low, which can close a gap, and then makes its magnetic order unreliable.", "Without a U, r²SCAN+rVV10 can turn an insulating sulfide or selenide with moments into a metal, as r²SCAN did GaV₄S₈ in our tests, though most such metals had no gap in HSE06 either."], "caution": "Some of these results are doubtful; see the notes after them.", "values": {"plasma_frequency_eV": 0.51, "rms_fermi_velocity_1e5_m_per_s": 0.97, "resistivity_times_mean_free_path_1e-16_ohm_m2": 251, "lowest_plasma_frequency_eV": 0.15, "highest_plasma_frequency_eV": 0.83, "resistivity_times_mean_free_path_along_best_axis_1e-16_ohm_m2": 106, "resistivity_times_mean_free_path_along_worst_axis_1e-16_ohm_m2": null, "spin_polarisation_of_current_percent": -46}, "structure": {"cell": {"a": 9.622, "b": 4.01, "c": 9.925, "beta": 114.61}, "sites": [["Cs", "2e", 0.2255, 0.25, 0.2619], ["Ni", "2e", 0.0984, 0.25, 0.6194], ["Pa", "2e", 0.6977, 0.25, 0.1702], ["Se", "2e", 0.1152, 0.25, 0.865], ["Se", "2e", 0.5269, 0.25, 0.8491], ["Se", "2e", 0.8227, 0.25, 0.4692]], "relaxed_in": "r²SCAN+rVV10", "starting_structure": "a calculated one from the Alexandria database"}, "ground_state": {"method": "r²SCAN+rVV10", "program": "dft", "energy_above_hull_meV_per_atom": 63, "magnetic_order": "ferrimagnetic", "kind_of_order_is_decided_in_this_method": false}, "notes_on_the_results": {"notes": ["The plasma frequency is 0.83 eV along b, 0.27 at 3° from [101] and 0.15 along [10−1], with a root mean square of 0.51.", "The resistivity times λ is 106 × 10⁻¹⁶ Ω m² along b, 570 at 17° from the normal to the bc plane and 1300 at 17° from c, with a harmonic mean of 251. A product of over 999 isn't given as a value, since it is only rough, and the k-mesh's noise can make it far too low.", "The mean plasma frequency is 0.27 eV for the majority spin and 0.44 eV for the minority spin, which add in squares. In these sums the two spins have 0.24 and 0.07 states per eV and atom, with root-mean-square velocities of 0.57 and 1.73 × 10⁵ m/s. With one relaxation time, the current's spin polarisation is 46%, in favour of the minority spin.", "A plasma frequency under 0.2 eV may be mostly the k-mesh's noise.", "The remaining notes are on the crystal's structure and ground state.", "The ground state's moments on protactinium are the spins alone, without the orbital moments that spin–orbit coupling brings. The real moments on protactinium, and their order, may be quite different, or they may vanish.", "DFT often gives a metal weak moments that the real one lacks, so this one's may not be real.", "Spin–orbit coupling takes the ground state's density of states at the Fermi level from 0.32 to 0.45 per eV per atom.", "Spin–orbit coupling takes the ground state's largest spin moment from 0.29 to 0.19 μB."]}, "run_times": {"this_property": ["r²SCAN+rVV10 single point with band energies, 5 runs (12 atoms, 280 k-points, spin-polarised): from 63 s (bands at 186 k-points) to 2.0 min (bands at 460 k-points) on 16 vCPUs (Intel Xeon), summing to 7.5 min.", "BoltzTraP2, band interpolation and Boltzmann transport, 3 runs (12 atoms, 15 bands): from 3 s (64 irreducible k-points) to 5 s (460 irreducible k-points) on 4 vCPUs (AMD EPYC), summing to 11 s.", "Together these used 2.0 vCPU-hours."]}}